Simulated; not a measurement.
{"formula": "SrCd2UO6", "space_group": "R3", "property": "refractive index and optical absorption", "method": {"name": "r²SCAN by independent particles, moved to HSE06's gap, without excitons, local fields, phonons or spin–orbit coupling", "program": "dft", "known_error": "In our tests on 54 crystals with direct gaps over 1.2 eV, it missed the refractive index measured below the gap by 3% on average, while Abbe numbers were about a quarter too high, and absorption near the edge was often only half the measured."}, "notes": ["With an empty 5f shell, the real absorption can begin far under HSE06's gap. UO₃'s begins about 1 eV under it (Wei et al., Chem. Sci. 16, 6744, 2025), and uranyl salts absorb from 2.5 eV (Skrodzki et al., Sci. Rep. 8, 11629, 2018), though our HSE06 gives UO₂F₂ a gap of 5.0 eV. If p, d or f levels of uranium form a band edge, spin–orbit coupling mixes them, which can brighten a weak or forbidden transition, though not one that parity forbids. r²SCAN misplaces the f levels of uranium, so the transitions from or to them are unreliable.", "The onsets share the error of HSE06's gap. In our three tests on gaps that end in an empty f level, HSE06 without spin–orbit coupling lay 0 to 1.1 eV above the measured optical gap.", "Coordinates of k are in the reciprocal axes of the conventional cell.", "The remaining notes are on the crystal's structure and ground state.", "Where empty 5f levels set the gap, that in r²SCAN can be far narrower than a hybrid functional's, and we haven't tested it against measurement.", "With spin–orbit coupling a gap in r²SCAN is usually too narrow, so it needn't be nearer the real one than the gap without."], "caution": "Some of these results are doubtful; see the notes after them.", "structure": {"cell": {"a": 5.808, "c": 15.502}, "sites": [["Sr", "3a", 0, 0, 0], ["Cd", "3a", 0, 0, 0.2134], ["Cd", "3a", 0, 0, 0.7242], ["U", "3a", 0, 0, 0.5123], ["O", "9b", 0.0293, 0.3435, 0.1106], ["O", "9b", 0.0651, 0.6816, 0.2654]], "relaxed_in": "r²SCAN", "starting_structure": "a calculated one from the Alexandria database"}, "values": {"refractive_index_at_long_wavelengths": 2.0, "electronic_permittivity": 4.01, "refractive_index_at_589_nm": 2.05, "refractive_index_at_589_nm_by_polarisation": {"across c": 2.07, "along c": 2.03}, "birefringence_at_long_wavelengths": 0.033, "birefringence_at_589_nm": 0.037, "abbe_number": 27, "onset_of_direct_absorption_at_1_per_μm_eV": 3.9, "onset_above_band_gap_eV": 0.08, "onset_of_direct_absorption_at_10_per_μm_eV": 4.61, "direct_absorption_at_589_nm_per_μm": 0, "efficiency_of_an_ideal_solar_cell_0.5_μm_thick_by_direct_absorption_percent": 0.1}, "ground_state": {"method": "r²SCAN", "program": "dft", "energy_above_hull_meV_per_atom": 87, "magnetic_order": "none"}, "notes_on_the_results": {"notes": ["Every transition is moved up by 1.59 eV, which makes the least direct gap 3.88 eV, as in HSE06. The band gap in HSE06 is 3.83 eV, and without phonons nothing is absorbed between the two.", "The transition across r²SCAN's least direct gap, at the zone-boundary point k = (0.5, 0, 0.5), is forbidden or nearly so: its Kane energy 2|p|²/m is under 0.01 eV. The first transition at that point whose mean Kane energy is 1 eV or more lies 2.87 eV higher.", "The polarisations' onsets lie close together: their spread, from where one reaches 1 per μm to where all do, is 0.07 eV.", "Up to 11 eV, the mean ε₂, smoothed by 0.1 eV, has peaks of 4.0 at 5.0 eV, 5.7 at 7.4 eV and 3.9 at 8.7 eV.", "Spin–orbit coupling, which is left out, narrows the least direct gap by 0.27 eV, and may move the onsets by as much."]}, "run_times": {"this_property": ["HSE06 single point with band energies (10 atoms, 4×4×4 k-mesh, bands at 1 k-point): 46 s on 16 vCPUs (Intel Xeon).", "r²SCAN single point with independent-particle optics (10 atoms, 5×5×5 k-mesh, 100 bands, k·p interpolation between the k-points): 82 s on 4 vCPUs (Intel Xeon).", "r²SCAN single point with independent-particle optics (10 atoms, 5×5×5 k-mesh, 1 k-point for the optics, 33 empty bands): 28 s on 4 vCPUs (Intel Xeon).", "Together these used 20 vCPU-minutes."]}}